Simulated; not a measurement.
{"conductor": "ZrN (rock salt)", "boundary": "Σ59 (553)[1-10] symmetric tilt boundary", "disorientation_deg": 46.0, "series": ["The resistance of grain boundaries in ZrN (rock salt): symmetric tilt about [1-10]", "The resistance of the Σ59 (553)[1-10] symmetric tilt boundary in cubic conductors"], "method": "Landauer transmission at zero bias between two semi-infinite perfect crystals, from plane-wave PAW DFT in our DFT code, in r²SCAN, PBEsol and LAK (the meta-GGA of Lebeda, Aschebrock and Kümmel), all on one structure. The junction's potential comes from a slab of 161 atoms, with about 15 Å or more of each crystal, k-points that span 57 Å or more, Fermi–Dirac occupations at 300 K and no search for lower electronic states. Each crystal's potential comes from a bulk run of its own. The plane waves fade out smoothly around 510 eV in r²SCAN, 480 eV in PBEsol and 570 eV in LAK. The conductance per area, G, is averaged over the electrons' energies at 300 K, with the atoms at rest, and is summed over 307 inequivalent k-points in r²SCAN, on a fixed mesh of 34×34. With G₁ and G₂ the perfect crystals' ballistic conductances, the specific resistance is 1/G − (1/G₁ + 1/G₂)/2, a formula that takes the arriving electrons' directions to be randomised. 1 fΩ m² is 10⁻¹⁵ Ω m². In r²SCAN, PBEsol and LAK we left out the program's second self-consistent run, at 300 K and on refined k-points.", "structure_found_by": "The clean boundary is flat, ordered and at 0 K. 3,400 trials on interatomic potentials, ranked by the learned potential PET-MAD, proposed its forms, at the crystal's own composition. r²SCAN relaxed the best in a periodic bicrystal, whose boundaries are about 13 Å apart, and this is the lowest that ended soundly, or the simplest that ties with it. It was then set between two perfect crystals at r²SCAN's lattice, which were held at the offset of that bicrystal's grains, and r²SCAN relaxed the 19 Å between them again, in a slab with about 7 Å or more of each.", "tests": "On 15 ordered grain boundaries in 11 conductors, 25 Å of each crystal in the slab changed the resistance by at most 0.5%. Relaxing a region about 10 Å thicker around each of those boundaries changed its resistance by at most 2%. As a second code, SIESTA with TBtrans repeated 200 of our smaller ordered boundaries in PBEsol, on the same structures and by the same formula. Of those, 95 had a guest, and 183 were drawn at random. It gave no result on 2 more. Our DFT code's whole resistance differed from SIESTA's by a median 1.3%, and by at most 20%.", "lab_check": "We found no usable measurement of the resistance of a boundary or fault in such a compound. On elemental metals' clean boundaries this method missed its lab check, as in earlier studies, since real polycrystals resisted up to several times as much.", "doubts": ["Some of these results are doubtful; see the notes after them."], "results": {"r²SCAN": {"specific_resistance_fOhm_m2": 1.87, "conductance_per_fOhm_m2": 0.3662, "perfect_crystal's_ballistic_conductance_per_fOhm_m2": 1.16, "percent_of_channels_reflected": 68.4, "change_in_the_resistance_on_every_other_k_point_percent": 0.4}, "PBEsol": {"specific_resistance_fOhm_m2": 1.72, "conductance_per_fOhm_m2": 0.387, "perfect_crystal's_ballistic_conductance_per_fOhm_m2": 1.16, "percent_of_channels_reflected": 66.7, "change_in_the_resistance_on_every_other_k_point_percent": 0.1}, "LAK": {"specific_resistance_fOhm_m2": 1.94, "conductance_per_fOhm_m2": 0.3569, "perfect_crystal's_ballistic_conductance_per_fOhm_m2": 1.16, "percent_of_channels_reflected": 69.1, "change_in_the_resistance_on_every_other_k_point_percent": 0.3}}, "range_across_methods_as_percent_of_their_mean": 11.6, "resistivity_that_one_such_boundary_across_a_line_every_10_nm_would_add_uOhm_cm": {"r²SCAN": 18.7, "PBEsol": 17.2, "LAK": 19.4}, "copper_calculated_likewise": {"boundary": "Σ5 (210)[001] symmetric tilt boundary", "specific_resistance_fOhm_m2": {"r²SCAN": 0.142, "PBEsol": 0.14, "LAK": 0.146}, "this_boundary's_over_that": {"r²SCAN": 13, "PBEsol": 12, "LAK": 13}}, "the_boundary": {"about": "In r²SCAN, for the clean boundary in the periodic bicrystal. A bond joins unlike atoms within 2.87 Å. An atom is disturbed if its neighbours lie, as a root mean square, over a tenth of the shortest bond from their places in either grain.", "lattice_constants_A": [4.586, 4.586, 4.586], "energy_J_m2": 2.189, "excess_volume_A3_per_A2": 0.68, "repeat's_area_A2": 40.4, "the_boundary's_plane_is": "no mirror or glide plane", "disturbed_atoms_per_nm2": 57.0, "net_bonds_missing_per_nm2": 14.9, "shortest_distances_A": {"bicrystal": {"N–N": 2.6, "N–Zr": 2.1, "Zr–Zr": 2.93}, "bulk": {"N–N": 3.24, "N–Zr": 2.29, "Zr–Zr": 3.24}}}, "its_electrons": {"method": "r²SCAN", "percent_reflected_at_0.15_eV_below_the_Fermi_level_at_it_and_0.15_eV_above": [68, 68, 68], "least_and_most_Bader_charge_e": {"between_the_crystals": {"N": [-2.01, -1.73], "Zr": [1.58, 2.1]}, "in_the_lower_crystal": {"Zr": 1.98, "N": -1.98}}}, "structure": {"repeat_in_the_plane_A": [[3.2427, 0.0, 0.0], [1.6214, 12.4539, 0.0]], "lower_crystal": {"fills_the_heights_below_A": 3.172, "vectors_A": [[-3.2427, 0.0, 0.0], [1.6214, -12.4539, 0.0], [-1.6214, 2.7441, 0.597]], "atoms_A": [["Zr", 2.432, 3.287, 2.425], ["N", 2.432, 2.443, 6.306]]}, "atoms_between_A": [["N", 2.432, 1.187, 3.313], ["Zr", 2.432, 8.774, 3.619], ["N", 0.811, 3.922, 3.91], ["Zr", 4.053, 11.535, 4.205], ["N", 2.432, 6.659, 4.501], ["Zr", 0.811, 1.814, 4.81], ["N", 4.053, 9.412, 5.093], ["Zr", 2.432, 4.55, 5.4], ["N", 2.432, 12.171, 5.721], ["Zr", 4.053, 7.298, 5.979], ["N", 2.432, 2.451, 6.347], ["Zr", 2.432, 10.051, 6.552], ["N", 0.811, 5.176, 6.923], ["Zr", 2.432, 0.351, 7.206], ["N", 2.432, 7.936, 7.493], ["Zr", 0.811, 3.051, 7.867], ["N", 4.053, 10.681, 8.041], ["Zr", 2.432, 5.823, 8.401], ["N", 0.811, 0.988, 8.745], ["Zr", 4.053, 8.605, 8.991], ["N", 2.432, 3.688, 9.298], ["Zr", 2.432, 11.36, 9.556], ["N", 4.053, 6.514, 9.744], ["Zr", 2.432, 1.573, 10.466], ["N", 2.432, 9.26, 10.457], ["Zr", 0.811, 4.271, 10.833], ["N", 4.053, 11.89, 10.872], ["Zr", 2.432, 7.105, 11.35], ["Zr", 4.053, 10.049, 11.905], ["N", 2.432, 3.147, 12.166], ["N", 0.811, 5.917, 12.279], ["N", 2.432, 10.658, 13.291], ["Zr", 2.432, 5.045, 13.455], ["Zr", 0.811, 2.316, 13.703], ["Zr", 4.053, 11.85, 14.36], ["N", 2.432, 7.059, 14.431], ["N", 0.811, 4.304, 14.834], ["Zr", 2.432, 9.121, 14.948], ["N", 2.432, 1.591, 15.214], ["Zr", 4.053, 6.468, 15.734], ["N", 2.432, 11.316, 15.975], ["Zr", 2.432, 3.649, 16.25], ["N", 4.053, 8.55, 16.537], ["Zr", 0.811, 0.954, 16.709], ["N", 2.432, 5.763, 17.208], ["Zr", 4.053, 10.655, 17.39], ["N", 0.811, 3.025, 17.742], ["Zr", 2.432, 7.924, 18.063], ["N", 2.432, 0.308, 18.275], ["Zr", 0.811, 5.158, 18.673], ["N", 2.432, 10.043, 18.897], ["Zr", 2.432, 2.399, 19.232], ["N", 4.053, 7.274, 19.541], ["Zr", 2.432, 12.133, 19.818], ["N", 2.432, 4.518, 20.141], ["Zr", 4.053, 9.392, 20.425], ["N", 0.811, 1.779, 20.715], ["Zr", 2.432, 6.641, 21.043], ["N", 4.053, 11.498, 21.313], ["Zr", 0.811, 3.883, 21.613], ["N", 2.432, 8.754, 21.917]], "upper_crystal": {"fills_the_heights_above_A": 22.059, "vectors_A": [[3.2427, 0.0, 0.0], [-1.6214, 12.4539, 0.0], [1.6214, -2.7441, 0.597]], "atoms_A": [["Zr", 2.432, 9.167, 15.044], ["N", 2.432, 10.011, 18.925]]}}, "notes_on_the_results": {"doubts": ["In the transmission's longer slab r²SCAN leaves a force of 0.19 eV/Å on a relaxed atom."]}, "run_times": ["r²SCAN relaxation between two leads, in our DFT code (107 atoms): 15 s on one H100.", "r²SCAN transmission in our DFT code (161 atoms): 1,004 s on 32 vCPUs (AMD EPYC).", "PBEsol transmission in our DFT code (161 atoms): 1,150 s on 32 vCPUs (AMD EPYC 9755).", "LAK transmission in our DFT code (161 atoms): 1,571 s on 32 vCPUs (AMD EPYC)."]}